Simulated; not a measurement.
{"formula": "Pb6LaO7Cl", "space_group": "C2/m", "property": "spin–orbit splittings at the band edges", "method": {"name": "r²SCAN with spin–orbit coupling", "program": "dft", "known_error": "In our tests on 11 semiconductors with no atom heavier than tellurium, r²SCAN's split-off energies were typically 5% under the measured ones (in Carrier and Wei, arXiv:cond-mat/0403409), while its gaps are usually too narrow, and its spin splittings have had only one test against measurement (Sakano et al., arXiv:1205.3005)."}, "notes": ["The bands, and so the gap, were made self-consistent with spin–orbit coupling, with no atom moved.", "The crystal has an inversion, which with time reversal keeps every level twofold, so no band's spins are split.", "Coordinates of k are in the reciprocal axes of the conventional cell.", "The remaining notes are on the crystal's structure and ground state.", "The gap in r²SCAN+rVV10 is typically 20 to 30% too narrow, by our tests."], "values": {"r²SCAN_gap_without_the_coupling_eV": 2.48, "r²SCAN_gap_with_the_coupling_eV": 2.38, "valence_top_at": "near k = (1.08, 0, −0.25)", "conduction_bottom_at": "Γ", "valence_spin_splitting_meV": 0, "valence_spin_splitting_coefficient_α_eV_Å": 0, "conduction_spin_splitting_meV": 0, "conduction_spin_splitting_coefficient_α_eV_Å": 0}, "structure": {"cell": {"a": 18.389, "b": 8.098, "c": 9.378, "beta": 118.43}, "sites": [["Pb", "4i", 0.0487, 0, 0.8219], ["Pb", "4i", 0.2013, 0, 0.2811], ["Pb", "4i", 0.3443, 0, 0.78], ["Pb", "4i", 0.4426, 0, 0.2402], ["Pb", "8j", 0.1275, 0.236, 0.5466], ["La", "4e", 0.25, 0.25, 0], ["O", "4i", 0.1774, 0, 0.0314], ["O", "4i", 0.3326, 0, 0.0062], ["O", "4i", 0.3479, 0, 0.3746], ["O", "8j", 0.1048, 0.2206, 0.7538], ["O", "8j", 0.2427, 0.2821, 0.27], ["Cl", "4g", 0, 0.274, 0]], "relaxed_in": "r²SCAN+rVV10", "starting_structure": "a measured one from the Crystallography Open Database"}, "ground_state": {"method": "r²SCAN+rVV10", "program": "dft", "energy_above_hull_meV_per_atom": 3, "magnetic_order": "none"}, "notes_on_the_results": {"notes": ["Without the coupling, neither edge is a threefold level that lies clear of the other bands, so no split-off energy is given."]}, "run_times": {"this_property": ["r²SCAN single point (30 atoms, 16 k-points): 19 s on 4 vCPUs (AMD EPYC).", "r²SCAN single point (30 atoms, 72 k-points): 17 s on 16 vCPUs (AMD EPYC).", "r²SCAN single point with band energies, 3 runs (30 atoms, 16 k-points): from 14 s (bands at 17 k-points) to 18 s (bands at 47 k-points) on 16 vCPUs (AMD EPYC), summing to 48 s.", "r²SCAN+SOC single point with band energies (30 atoms, 16 k-points, with a search for the band edges over many further k-points): 36 s on 16 vCPUs (AMD EPYC).", "Together these used 28 vCPU-minutes."]}}